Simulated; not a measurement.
{"formula": "Mg3CdTe4", "space_group": "P-43m", "property": "a dopant's or impurity's charge states, levels and formation energy", "of": {"defect": "interstitial Cu"}, "series": ["Guests between the atoms in Mg3CdTe4 (P-43m)", "Cu between the atoms in different crystals"], "results": {"r²SCAN+rVV10": {"method": {"name": "r²SCAN+rVV10 supercell at one k-point, searched from several starting structures in PBEsol, corrected for its size, and set against HSE06's band edges, with the energies of the states that are stable or nearly so from a larger supercell of 96 atoms", "program": "VASP 6.6.1 for the supercells and the alignment of the band edges, and our DFT code for the host's permittivities, gap in HSE06 and competing phases, with our own scripts for the search, the relaxations and the size correction", "known_error": "As it's run here, against 10 measured levels of interstitials (all in Si or Ge), this method was 0.08 eV off on average, or 7% of the gap (18% at worst), where guessing mid-gap is 27% off. Any that it didn't find in the gap (2) count as at its edge. That passed our mark. The tests of the method as it's run here weren't blind: the calculation, and our rules for which values count, were refined after results on those cases had been seen, though nothing was fitted to them. Formation energies were checked only for 8 interstitial 3d metals in Si, and were 0.43 eV (16%) from measured ones on average, and mostly too low.", "formation_energies": "They are VASP's, all raised by 0.01 eV, which is our DFT code's difference from it on single points at a charge of +1, each with its own elements. That is because VASP's PAW files here are lighter."}, "values": {"host_band_gap_in_HSE06_eV": 2.75, "stable_charges": [1, -1], "further_charges_may_be_stable": true, "transition_levels": [{"charges": "+1/-1", "above_valence_band_eV": 2.4, "below_conduction_band_eV": 0.35}], "formation_energy_with_fermi_level_at_valence_band_top_eV": {"+2": 0.23, "+1": -0.34, "0": 2.27, "-1": 4.47}, "formation_energy_with_fermi_level_in_mid_gap_eV": 1.04, "growth_for_these_energies": {"favours_the_defect": "most", "chemical_potentials_from_elements_at_0_K_eV": {"Cu": 0.0}, "in_equilibrium_with": ["elemental Cu"]}, "capture_of_a_carrier": {"charge_before": -1, "captures": "hole", "zero_phonon_line_eV": 2.2, "relaxation_energy_eV": 0.39, "mean_phonon_energy_meV": null, "huang_rhys_factor": null, "classical_barrier_to_nonradiative_capture_eV": null, "emission_peak_if_radiative_eV": 1.82, "emission_width_at_300_K_eV": null}}, "bader_charges": {"method": "Bader's partition of r²SCAN+rVV10's density in our DFT code, on VASP's structures and spins, in units of e. They are usually much smaller than formal charges.", "by_the_cell's_charge": {"+1": {"guest": 0.2, "nearest_neighbours": [{"element": "Mg", "count": 3, "mean_charge": 1.61, "in_the_perfect_crystal": 1.6}, {"element": "Te", "count": 4, "mean_charge": -1.31, "in_the_perfect_crystal": -1.36}]}, "−1": {"guest": -0.42, "nearest_neighbours": [{"element": "Mg", "count": 3, "mean_charge": 1.61, "in_the_perfect_crystal": 1.6}, {"element": "Cd", "count": 1, "mean_charge": 0.29, "in_the_perfect_crystal": 0.62}, {"element": "Te", "count": 3, "mean_charge": -1.24, "in_the_perfect_crystal": -1.36}]}}}, "second_code": {"method": "Our DFT code repeated the stable states in r²SCAN+rVV10 as single points on VASP's structures and spins, with its own PAW files and its own energies of the elements. It then searched each for a lower electronic state, with the spin free and the atoms held. The structures, the band edges, any change in a larger supercell and any hydrogen-like estimate are taken from the first calculation, so those aren't checked.", "levels_above_valence_band": {"(+1/−1)": {"VASP_eV": 2.4, "dft_eV": 2.41, "difference_as_percent_of_the_gap": 0.2}}, "formation_energy_from_the_elements_in_mid_gap": {"VASP_eV": 1.03, "dft_eV": 1.04, "difference_as_percent": 0.8}, "search_by_charge": {"+1": "It found no state more than 0.05 eV lower.", "−1": "It found no state more than 0.05 eV lower."}}}, "HSE06": {"method": {"name": "HSE06 supercell at one k-point, with the atoms relaxed from where r²SCAN+rVV10 left them after a search in PBEsol, and corrected for its size, with r²SCAN+rVV10's changes of energy in a larger supercell of 96 atoms", "program": "Our DFT code, after the semilocal runs in VASP 6.6.1, with our own scripts for the search, the relaxations and the size correction", "known_error": "As it's run here, against 9 measured levels of interstitials (all in Si or Ge), this method was 0.13 eV off on average, or 12% of the gap (28% at worst), where guessing mid-gap is 26% off. Any that it didn't find in the gap (2) count as at its edge. That missed our pass mark, since it lacked over a fifth of the levels. It gave no value for 1 more. The tests of the method as it's run here weren't blind: the calculation, and our rules for which values count, were refined after results on those cases had been seen, though nothing was fitted to them."}, "values": {"host_band_gap_eV": 2.75, "stable_charges": [1, -1], "further_charges_may_be_stable": true, "transition_levels": [{"charges": "+1/-1", "above_valence_band_eV": 2.51, "below_conduction_band_eV": 0.24}]}}, "DD-RSH-CAM": {"method": {"name": "DD-RSH-CAM supercell at one k-point, with the atoms relaxed from where r²SCAN+rVV10 left them after a search in PBEsol, and corrected for its size, with r²SCAN+rVV10's changes of energy in a larger supercell of 96 atoms", "program": "Our DFT code, after the semilocal runs in VASP 6.6.1, with our own scripts for the search, the relaxations and the size correction", "known_error": "As it's run here, against 9 measured levels of interstitials (all in Si or Ge), this method was 0.23 eV off on average, or 20% of the gap (54% at worst), and mostly too high, where guessing mid-gap is 26% off. Any that it didn't find in the gap (2) count as at its edge. That missed our pass mark, since it lacked over a fifth of the levels. It gave no value for 1 more. The tests of the method as it's run here weren't blind: the calculation, and our rules for which values count, were refined after results on those cases had been seen, though nothing was fitted to them."}, "values": {"host_band_gap_eV": 3.35, "stable_charges": [1, -1], "further_charges_may_be_stable": true, "transition_levels": [{"charges": "+1/-1", "above_valence_band_eV": 3.0, "below_conduction_band_eV": 0.35}]}}}, "agreement": "The functionals r²SCAN+rVV10, HSE06 and DD-RSH-CAM agree that this defect can turn positive (a donor level) or negative (an acceptor level), and that it is stable at a charge of +1 and −1. A level counts here however deep it is, and needn't dope the crystal. Further charges may be stable in each. The one level that can be compared is (+1/−1): r²SCAN+rVV10, HSE06 and DD-RSH-CAM put it 87%, 91% and 90% of the way up their gaps, and differ by 4% of the gap. These results aren't independent: the hybrids start from r²SCAN+rVV10's structures and spins, or from each other's, and try no other charge, and r²SCAN+rVV10 takes HSE06's band edges.", "formation_energy_from_the_elements_in_mid_gap": {"about": "The guest comes from its element at 0 K, and any atom that it replaces returns to its own, so no compound limits their chemical potentials. The Fermi level is in the middle of HSE06's gap, and each method has its own lowest charge there. The elements have r²SCAN's structures and magnetic orders in each method, but for weak moments and moves worth under 0.05 eV, and any change that r²SCAN found in a larger supercell is added in each. Unless it's noted otherwise, the r²SCAN and rev-vdW-DF2 values are VASP's, shifted by our DFT code's difference from it on single points in r²SCAN. The HSE06 value comes from the same code and supercells as its levels, with no dispersion forces. The rev-vdW-DF2 value comes from single points in VASP on r²SCAN's structures and spins, at each charge within 0.5 eV of the lowest in r²SCAN. HSE06's and rev-vdW-DF2's formation energies haven't been checked against measurements.", "r²SCAN+rVV10": {"program": "VASP, shifted towards our DFT code", "charge": 1, "energy_eV": 1.04}, "HSE06": {"program": "our DFT code", "charge": 1, "energy_eV": 0.67, "by_charge_with_fermi_level_at_valence_band_top_eV": {"+1": -0.7, "−1": 4.31}}, "rev-vdW-DF2": {"program": "VASP, shifted towards our DFT code", "charge": 1, "energy_eV": 0.99}, "agreement": {"on_the_sign": "they agree", "spread_eV": 0.37, "spread_as_percent_of_the_mean_size": 41}}, "explaining_quantities": {"about": "These are for the first supercell, and the charges that came out stable, except those whose energy is only an estimate. Each functional relaxes from the last one's structure, and stops once it's predicted to gain under 8 meV more (16 in r²SCAN, after its first step), so distances may be a few hundredths of an Å off its own minimum, or still the last one's. One k-point can split bonds that should be equal, by as much as 6% for a soft centre in a narrow gap, and so a splitting of that size doesn't show a real distortion. A guest's move off its site may be false too. Orbitals are Kohn–Sham ones at the supercell's one k-point, which misses the band edges, and count from that functional's own valence-band top with no correction for the cell's charge, so they aren't transition levels. The nearest atoms needn't all be bonded.", "host_band_edges_on_r²SCAN+rVV10's_structure_with_the_mean_potentials_aligned": {"r²SCAN+rVV10": {"valence_band_top_eV": 0.0, "conduction_band_bottom_eV": 2.4}, "HSE06": {"valence_band_top_eV": -0.29, "conduction_band_bottom_eV": 2.46}}, "host_static_permittivity_in_r²SCAN_principal_values": [7.9, 7.9, 7.9], "r²SCAN+rVV10": {"moments_and_shares": "within VASP's atomic spheres", "by_charge": {"+1": {"no_atom_moved_in_this_functional": true, "nearest_atoms_Å": {"Te": [2.69, 2.7, 2.71, 2.72], "Mg": [3.26, 3.26, 3.27, 3.28, 3.3, 3.31]}, "largest_move_of_a_host_atom_Å": 0.08, "the_cell's_moment_μB": 0, "highest_filled_orbital": {"eV": -0.16, "percent_on_the_guest": 40}, "lowest_empty_orbital": {"eV": 2.58, "percent_on_the_guest": 20}}, "-1": {"no_atom_moved_in_this_functional": true, "nearest_atoms_Å": {"Cd": [2.5], "Mg": [2.63, 2.65, 2.67], "Te": [2.67, 2.71, 2.73]}, "largest_move_of_a_host_atom_Å": 1.55, "the_cell's_moment_μB": 0, "highest_filled_orbital": {"eV": 1.63, "percent_on_the_guest": 24}, "lowest_empty_orbital": {"eV": 2.96, "percent_on_the_guest": 9}}}}, "HSE06": {"moments_and_shares": "Hirshfeld's and Voronoi's, in our DFT code", "by_charge": {"+1": {"nearest_atoms_Å": {"Te": [2.72, 2.73, 2.73, 2.74], "Mg": [3.26, 3.27, 3.27, 3.28, 3.3, 3.31]}, "largest_move_of_a_host_atom_Å": 0.1, "the_cell's_moment_μB": 0, "highest_filled_orbital": {"eV": -0.28, "percent_on_the_guest": 6}, "lowest_empty_orbital": {"eV": 3.06, "percent_on_the_guest": 16}}, "-1": {"nearest_atoms_Å": {"Cd": [2.52], "Mg": [2.63, 2.65, 2.66], "Te": [2.69, 2.73, 2.74]}, "largest_move_of_a_host_atom_Å": 1.55, "the_cell's_moment_μB": 0, "highest_filled_orbital": {"eV": 1.7, "percent_on_the_guest": 18}, "lowest_empty_orbital": {"eV": 3.44, "percent_on_the_guest": 8}}}}, "DD-RSH-CAM": {"moments_and_shares": "Hirshfeld's and Voronoi's, in our DFT code", "by_charge": {"+1": {"nearest_atoms_Å": {"Te": [2.73, 2.74, 2.75, 2.75], "Mg": [3.27, 3.28, 3.28, 3.29, 3.31, 3.31]}, "largest_move_of_a_host_atom_Å": 0.1, "the_cell's_moment_μB": 0, "highest_filled_orbital": {"eV": -0.33, "percent_on_the_guest": 1}, "lowest_empty_orbital": {"eV": 3.75, "percent_on_the_guest": 16}}, "-1": {"nearest_atoms_Å": {"Cd": [2.54], "Mg": [2.64, 2.66, 2.67], "Te": [2.7, 2.73, 2.75]}, "largest_move_of_a_host_atom_Å": 1.55, "the_cell's_moment_μB": 0, "highest_filled_orbital": {"eV": 1.87, "percent_on_the_guest": 17}, "lowest_empty_orbital": {"eV": 4.1, "percent_on_the_guest": 8}}}}}, "structure": {"host": {"relaxed_in": "r²SCAN+rVV10", "relaxed_by": "our DFT code", "cell": {"a": 6.458}, "sites": [["Mg", "3c", 0, 0.5, 0.5], ["Cd", "1a", 0, 0, 0], ["Te", "4e", 0.2529, 0.2529, 0.2529]], "starting_structure": "an ordered model of a disordered alloy, made by putting other elements into a structure from the Materials Project or the Crystallography Open Database and relaxing it with the learned potential PET-OMat"}, "defect_in_r²SCAN+rVV10": {"supercell_vectors_Å": [[6.458, -6.458, 6.458], [6.458, -6.458, -6.458], [6.458, 12.917, 0.0]], "the_16_nearest_atoms_from_the_guest_by_charge_Å": {"+1": [["Te", 1.55, -1.55, 1.56], ["Te", -1.58, -1.54, -1.57], ["Te", 1.54, 1.58, -1.57], ["Te", -1.57, 1.59, 1.55], ["Mg", -0.02, -3.26, -0.01], ["Mg", 3.26, 0.02, 0.0], ["Mg", -0.02, 0.02, 3.27], ["Mg", -0.02, 0.02, -3.28], ["Mg", -3.3, 0.03, -0.01], ["Mg", -0.01, 3.31, -0.01], ["Te", -1.62, -4.85, 1.59], ["Te", -1.62, -1.58, 4.85], ["Te", 4.85, 1.62, 1.6], ["Te", 1.59, 1.62, 4.85], ["Te", 4.86, -1.58, -1.61], ["Te", 1.58, -4.86, -1.61]], "-1": [["Cd", 1.41, -1.48, -1.45], ["Mg", 2.39, 0.75, 0.79], ["Mg", -0.81, 0.77, -2.4], ["Mg", -0.82, -2.41, 0.79], ["Te", 0.57, 2.54, -0.6], ["Te", 0.58, -0.63, 2.57], ["Te", -2.59, -0.63, -0.61], ["Te", 4.15, -0.75, -0.72], ["Te", 0.69, -0.75, -4.17], ["Te", 0.7, -4.19, -0.71], ["Mg", -1.06, 1.03, 4.08], ["Mg", -1.09, 4.08, 1.03], ["Mg", -4.12, 1.02, 1.02], ["Te", -2.75, 2.68, 2.69], ["Cd", 2.31, 4.04, -2.3], ["Te", 3.92, 2.44, 2.47]]}}}, "notes": {"on all the methods": ["Charges from +3 to −1 were calculated, in a supercell of 48 atoms whose images lie 11.2 Å apart. There, at one mean-value k-point, away from Γ, VASP relaxed 113 defect structures with PBEsol, and then, with r²SCAN+rVV10, the best at each charge that the defect held. A relaxation stops, often at its first step in the second functional, once it is predicted to gain under 4 meV more in the first or 8 meV in the second (16 after its first step), and that gain is counted. One that runs out of steps may have up to 50 meV left. The size correction (after Kumagai and Oba) uses a static permittivity of 7.9. Of the structures in PBEsol, 84 began from random places, at charges of +2, +1, 0 and −1, and two of these came to no usable end. An earlier best structure at each such charge was also relaxed further in PBEsol, towards a tolerance of 0.2 meV. Where PBEsol left other forms near the best there, the lowest few were relaxed in r²SCAN+rVV10 too. Last, two in PBEsol began from the best structure of a nearby charge. That stage, with its finds carried to nearby charges, lowered the first supercell's own state by 0.32 eV at −1. Since the first supercell's size can decide between close structures, two more of them, at charges of +1 and −1, were relaxed in r²SCAN+rVV10 in a larger one too. No clearly lower state came of that.", "Only its likeliest places and some random ones were calculated, so a lower one may have been missed.", "A guest that takes a host atom's site, and leaves that atom between the others, can count as this defect too, but the search often misses such forms. The values aren't compared with those of the two as separate defects, which may cost less.", "Only the nearest neighbours are listed, so longer bonds may be left out.", "Every value leaves out spin–orbit coupling, which in r²SCAN+rVV10 narrows the host's gap by 0.26 eV (11%).", "The host was relaxed with its symmetry kept. On a coarser k-mesh that both codes took, VASP's gap with the supercell's PAW files differs from our DFT code's in HSE06 by −0.081 eV (−3.0%), and in DD-RSH-CAM by −0.085 eV (−2.5%). The conduction-band bottom is set by our DFT code's gap, so depths below it from VASP's cells would change by as much against VASP's own.", "DD-RSH-CAM's share of exact exchange comes from the electronic permittivity in r²SCAN, and wasn't made self-consistent. Fitted to the screening in the random-phase approximation on r²SCAN's bands, its inverse range is 1.11 Å⁻¹.", "The search can still miss a lower structure. In 91 settled defects of a random sample, twelve further random starting structures at each charge that they held lowered the least energy at some Fermi level by over 0.1 eV in 11, in r²SCAN's first supercell. The median of those falls was 0.4 eV (17% of the gap), and the largest 1.9 eV. Counting unstable charges too, 27 of 424 states fell by over 0.1 eV. This record's search had one more round than was tested there, and how often that still misses a structure wasn't measured.", "At a charge of −1, the search's last stage replaced its earlier state, for a gain of under 0.5 eV. That earlier state could still be the lower in a larger supercell or a hybrid.", "To scale any error here, 0.1 eV is 3.6% of this crystal's gap in HSE06. The tests and other runs of ours that the methods' notes cite mostly used earlier builds of the programs."], "on r²SCAN+rVV10": ["Aligned by the mean electrostatic potential, HSE06's valence-band top lies 0.29 eV below r²SCAN+rVV10's, and its conduction-band bottom 0.06 eV above r²SCAN+rVV10's, whose gap is 2.40 eV with the supercell's settings. Unless it is said below, a deep level stays put while those edges move, so its depth changes by that edge's shift.", "With r²SCAN+rVV10, VASP also relaxed the states that are stable or nearly so in a larger supercell, of 96 atoms whose images lie 15.8 Å apart, and corrected them likewise. That changed their energies by +0.01 eV at +1, −0.04 eV at 0 and −0.10 eV at −1. The results include those changes, while the structures and the relaxation that follows a capture are the first cell's. Any other charge takes the change of the nearest one that was repeated. Counting from the valence-band top, the first cell alone gave (+1/−1) at 2.46 eV.", "The level (+1/−1) takes more than one electron at once (negative U), and there the charge 0 lies 0.20 eV higher.", "At a charge of +1, it has 4 Te at 2.69 to 2.72 Å and 3 Mg at 3.26 Å. At a charge of −1, it has 1 Cd at 2.50 Å, 3 Mg at 2.63 to 2.67 Å and 3 Te at 2.67 to 2.73 Å, and one Cd atom has moved 1.6 Å towards it.", "At a charge of −1 the defect can capture a hole from the valence-band top, which frees 2.20 eV. The atoms then rearrange, by 21.2 amu^½ Å in mass-weighted distance, and give 0.39 eV to phonons, so the emission peaks at 1.82 eV. Of that relaxation, 0.08 eV is the correction for the cell's size, mostly for the ions' polarisation beyond it. The motion and its forces are only those within the cell. An atom moves by 1.5 Å or more, even to the nearest copy of the final structure. Any error in HSE06's gap passes into these energies. So this capture's relaxation probably includes a step from one well to another, which one pair of parabolas doesn't describe, and no phonon energy, Huang–Rhys factor, barrier or width is given. This capture is at the level (0/−1), 2.20 eV above the valence-band top and 0.55 eV below the conduction-band bottom. That isn't among the levels above, since the state at a charge of 0 misses being stable by 0.20 eV where it comes nearest. In that state, with one unpaired electron and 43% of the atoms' spin on one Cu and two Cd, it has 4 Te at 2.77 Å and 6 Mg at 3.21 to 3.24 Å. This isn't the light of a transition within Cu's own d or f shells, which wasn't calculated. In our tests of an earlier version of this method in GaN, emission peaks were 0.15 to 0.9 eV too low, or 4 to 26% of its gap.", "Where Cu has a partly filled d or f shell, its levels are less sure, since r²SCAN misplaces such a shell. The search stops at a charge of −1, though the defect may have room for more electrons. So a level may be missing, and the formation energy too high where the Fermi level is high.", "With the Fermi level less than 0.34 eV above the valence-band top its energy is below zero, so it would form until it had pushed the Fermi level back.", "At a charge of +2, where it isn't stable, the last carriers may be the band's own, which only so small a cell holds near the defect. HSE06 often makes so wide a gap too narrow, by a few tenths of an eV or, in the widest, by over 2 eV, so levels may lie further from one edge or both than is given, and one just inside the true gap may be missed. The edges' error also passes into the formation energies of charged states, and of those with a shallow or localised carrier.", "The chemical potentials rest on energies at 0 K in r²SCAN+rVV10, by our DFT code, of the elements, the host and any competing phases, each relaxed within its symmetry and searched for lower magnetic states in small cells. Those phases were picked from lists of known and predicted crystals by earlier calculations and learned potentials' estimates, so one may have been missed. Unmeasured cells that seem to be only the host with a little of the guest weren't counted."], "on HSE06": ["Our DFT code then relaxed the perfect cell and four of the defect's structures in HSE06, on the same lattice but without dispersion forces. The perfect cell's atoms hardly moved. The valence-band top and the gap of 2.75 eV are HSE06's by our DFT code for the crystal's own cell, whose atoms were relaxed likewise, but on a k-mesh and with its symmetry kept. That hardly changed the gap.", "At each structure's end our DFT code searched for a lower electronic state, with the net spin free. The atoms were held in that search, so it can miss a state that is lower only once they have moved. For the states that count it found none more than 0.03 eV lower.", "With r²SCAN+rVV10, VASP also relaxed the states that are stable or nearly so in a larger supercell, of 96 atoms whose images lie 15.8 Å apart, and corrected them likewise. That changed their energies by +0.01 eV at +1, −0.04 eV at 0 and −0.10 eV at −1. HSE06 wasn't run in that cell, and its energies at those charges are given the same changes. Any other charge takes the change of the nearest one that was repeated.", "As the Fermi level rises through the gap, the defect's charge goes from +1 to −1. (+1/−1) lies 2.51 eV above the valence-band top and 0.24 eV below the conduction-band bottom. It takes more than one electron at once (negative U), and there the charge 0 lies 0.20 eV higher.", "Counting from the valence-band top, the study from r²SCAN+rVV10's energies, in the same gap, has (+1/−1) at 2.40 eV.", "At a charge of +1, it has 4 Te at 2.72 to 2.74 Å and 6 Mg at 3.26 to 3.31 Å. At a charge of −1, it has 1 Cd at 2.52 Å, 3 Mg at 2.63 to 2.66 Å and 3 Te at 2.69 to 2.74 Å, and one Cd atom has moved 1.5 Å towards it.", "The defect's own relaxation in HSE06 gained 0.02 eV at +2, 0.01 eV at +1, 0.01 eV at 0 and 0.01 eV at −1.", "The following capture's numbers are only for information, and aren't settled, since one of its two states isn't counted as stable. At a charge of −1 the defect can capture a hole from the valence-band top, which frees 2.31 eV. The atoms then rearrange, by 21.0 amu^½ Å in mass-weighted distance, and give 0.54 eV to phonons, so the emission peaks at 1.77 eV. Of that relaxation, 0.09 eV is the correction for the cell's size, mostly for the ions' polarisation beyond it. The motion and its forces are only those within the cell. An atom moves by 1.5 Å or more, even to the nearest copy of the final structure. Any error in HSE06's gap passes into these energies. So this capture's relaxation probably includes a step from one well to another, which one pair of parabolas doesn't describe, and no phonon energy, Huang–Rhys factor, barrier or width is given. This capture is at the level (0/−1), 2.31 eV above the valence-band top and 0.44 eV below the conduction-band bottom. That isn't among the levels above, since the state at a charge of 0 misses being stable by 0.20 eV where it comes nearest. In that state, with one unpaired electron and 47% of the atoms' spin on one Cu and four Cd, it has 4 Te at 2.79 Å and 6 Mg at 3.21 to 3.25 Å.", "Where Cu has a partly filled d or f shell, its levels are less sure, since its starting structures and spins come from semilocal functionals, and a hybrid too can misplace such a shell. The search stops at a charge of −1, though the defect may have room for more electrons. So a level may be missing where the Fermi level is high.", "HSE06 often makes so wide a gap too narrow, by a few tenths of an eV or, in the widest, by over 2 eV, so levels may lie further from one edge or both than is given, and one just inside the true gap may be missed."], "on DD-RSH-CAM": ["Our DFT code then relaxed the perfect cell and four of the defect's structures in DD-RSH-CAM, on the same lattice but without dispersion forces. The perfect cell's atoms moved by up to 0.01 Å, which gained 0.00 eV, and the defect's structures were given the same moves beforehand. The valence-band top and the gap of 3.36 eV are DD-RSH-CAM's by our DFT code for the crystal's own cell, whose atoms were relaxed likewise, but on a k-mesh and with its symmetry kept. That narrowed the gap by 0.01 eV. DD-RSH-CAM's share of exact exchange falls from 100% at short range to 18% at long range, which is the inverse of the crystal's electronic permittivity, and is half way between at 0.4 Å.", "At each structure's end our DFT code searched for a lower electronic state, with the net spin free. The atoms were held in that search, so it can miss a state that is lower only once they have moved. For the states that count it found none more than 0.03 eV lower.", "With r²SCAN+rVV10, VASP also relaxed the states that are stable or nearly so in a larger supercell, of 96 atoms whose images lie 15.8 Å apart, and corrected them likewise. That changed their energies by +0.01 eV at +1, −0.04 eV at 0 and −0.10 eV at −1. DD-RSH-CAM wasn't run in that cell, and its energies at those charges are given the same changes. Any other charge takes the change of the nearest one that was repeated.", "As the Fermi level rises through the gap, the defect's charge goes from +1 to −1. (+1/−1) lies 3.00 eV above the valence-band top and 0.35 eV below the conduction-band bottom. It takes more than one electron at once (negative U), and there the charge 0 lies 0.19 eV higher.", "Counting from the valence-band top, the study from r²SCAN+rVV10's energies, in HSE06's gap of 2.8 eV, has (+1/−1) at 2.40 eV. That puts (+1/−1) 0.35 eV below HSE06's conduction-band bottom.", "At a charge of +1, it has 4 Te at 2.73 to 2.75 Å and 6 Mg at 3.27 to 3.31 Å. At a charge of −1, it has 1 Cd at 2.54 Å, 3 Mg at 2.64 to 2.67 Å and 3 Te at 2.70 to 2.75 Å, and one Cd atom has moved 1.5 Å towards it.", "In DD-RSH-CAM some of the charge is in a band at a charge of +2, so that state is left out.", "The defect's own relaxation in DD-RSH-CAM gained 0.03 eV at +1, 0.02 eV at 0 and 0.03 eV at −1.", "The following capture's numbers are only for information, and aren't settled, since one of its two states isn't counted as stable. At a charge of −1 the defect can capture a hole from the valence-band top, which frees 2.81 eV. The atoms then rearrange, by 20.8 amu^½ Å in mass-weighted distance, and give 0.65 eV to phonons, so the emission peaks at 2.16 eV. Of that relaxation, 0.09 eV is the correction for the cell's size, mostly for the ions' polarisation beyond it. The motion and its forces are only those within the cell. An atom moves by 1.5 Å or more, even to the nearest copy of the final structure. Any error in DD-RSH-CAM's gap passes into these energies. So this capture's relaxation probably includes a step from one well to another, which one pair of parabolas doesn't describe, and no phonon energy, Huang–Rhys factor, barrier or width is given. This capture is at the level (0/−1), 2.81 eV above the valence-band top and 0.54 eV below the conduction-band bottom. That isn't among the levels above, since the state at a charge of 0 misses being stable by 0.19 eV where it comes nearest. In that state, with one unpaired electron and 47% of the atoms' spin on one Cu and four Cd, it has 4 Te at 2.79 Å and 6 Mg at 3.22 to 3.25 Å.", "Where Cu has a partly filled d or f shell, its levels are less sure, since its starting structures and spins come from semilocal functionals, and a hybrid too can misplace such a shell. The search stops at a charge of −1, though the defect may have room for more electrons. So a level may be missing where the Fermi level is high."]}, "run_times": ["HSE06 single point, with a search for lower states, in our DFT code (48 atoms): 19 s on one H200.", "HSE06 relaxation, with a search for lower states, in our DFT code (48 atoms): 11 s on one H200.", "HSE06 band edges of the host in our DFT code, 2 runs (8 atoms): 7 to 15 s each on 16 vCPUs (AMD EPYC).", "HSE06 relaxation of the host's own cell in our DFT code (8 atoms): 12 s on 8 vCPUs (Intel Xeon).", "HSE06 relaxation, with a search for lower states, in our DFT code, 4 runs (49 atoms): 344 to 2,556 s each on 8 vCPUs (AMD EPYC, Intel Xeon).", "DD-RSH-CAM single point, with a search for lower states, in our DFT code (48 atoms): 22 s on one H200.", "DD-RSH-CAM relaxation, with a search for lower states, in our DFT code (48 atoms): 21 s on one H200.", "DD-RSH-CAM band edges of the host in our DFT code, 2 runs (8 atoms): 10 to 39 s each on 16 vCPUs (AMD EPYC, Intel Xeon).", "DD-RSH-CAM relaxation of the host's own cell in our DFT code (8 atoms): 51 s on 8 vCPUs (Intel Xeon).", "DD-RSH-CAM relaxation, with a search for lower states, in our DFT code, 5 runs (49 atoms): 689 to 1,678 s each on 8 vCPUs (AMD EPYC, Intel Xeon).", "HSE06 single point, with a search for lower states, in our DFT code (49 atoms): 588 s on 8 vCPUs (Intel Xeon).", "DD-RSH-CAM single point, with a search for lower states, in our DFT code (49 atoms): 957 s on 8 vCPUs (Intel Xeon).", "HSE06 single point of a reference in our DFT code (1 atoms): 14 s on 8 vCPUs (AMD EPYC).", "r²SCAN+rVV10 single point, with a search for lower states, in our DFT code, 3 runs (48 to 49 atoms): 78 to 170 s each on 8 vCPUs (Intel Xeon).", "r²SCAN+rVV10 single point of a reference in our DFT code (1 atoms): 3 s on 8 vCPUs (AMD EPYC)."]}